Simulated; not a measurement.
{"formula": "Sr2CuPdO4", "space_group": "P4/mmm", "property": "electric field gradients and quadrupole couplings", "method": {"name": "r²SCAN+U (U = 3 eV on Cu)", "program": "dft", "known_error": "In our tests on 74 crystals, none a known magnet or with a U, 83 quadrupole couplings lay typically 10% from the measured ones, but small ones can be far off, and in four salts with nearly degenerate d orbitals Fe's Mössbauer splittings were mostly 1.6 to 3 times too large."}, "notes": ["The gradients are for atoms at rest. Vzz is the tensor's principal value of largest size. A coupling is the size of eQVzz/h, for the isotope's tabulated quadrupole moment Q (Stone, IAEA, INDC(NDS)-0833, 2021).", "The gradients are those of the magnetic state, whose order, uneven filling of the orbitals or slight distortion can give a site a gradient or an asymmetry that the structure's symmetry forbids. Where it makes a site's atoms differ, the largest is given. An NQR line leaves out the hyperfine field of that order, which would split it.", "The remaining notes are on the crystal's structure and ground state.", "In our tests on ten oxides and oxychlorides of divalent Cu, the gap in r²SCAN with a U missed measured ones by 0.4 eV on average, and was from 1.0 too narrow to 0.4 too wide.", "r²SCAN+U can choose the wrong magnetic order, or give one to a crystal that really has none.", "Where Cu is beyond divalent, the gap and the moments can be false: r²SCAN with a U gave both to LaCuO₃, whose films are paramagnetic metals (Wang et al., arXiv:2504.07369, 2025)."], "caution": "The crystal's structure or ground state is in some doubt; see the notes after the results.", "structure": {"cell": {"a": 5.628, "c": 3.442}, "sites": [["Sr", "2e", 0, 0.5, 0.5], ["Cu", "1a", 0, 0, 0], ["Pd", "1c", 0.5, 0.5, 0], ["O", "4j", 0.2431, 0.2431, 0]], "relaxed_in": "r²SCAN+U (U = 3 eV on Cu)", "starting_structure": "a calculated one, made by putting other elements into a structure from the Materials Project or the Crystallography Open Database and relaxing it with the learned potential PET-OMat"}, "values": {"sites": {"Sr": {"Vzz_1e21_V_per_m2": -4.26, "asymmetry": 0.15, "isotope": "87Sr", "quadrupole_coupling_size_MHz": 31.4, "highest_NQR_line_MHz": 5.23}, "Cu": {"Vzz_1e21_V_per_m2": -6.47, "asymmetry": 0.01, "Vzz_axis": "along c", "isotope": "63Cu", "quadrupole_coupling_size_MHz": 34.4, "highest_NQR_line_MHz": 17.2}, "Pd": {"Vzz_1e21_V_per_m2": null}, "O": {"Vzz_1e21_V_per_m2": 14.5, "asymmetry": 0.3, "isotope": "17O", "quadrupole_coupling_size_MHz": 8.95, "highest_NQR_line_MHz": 2.64}}}, "ground_state": {"method": "r²SCAN+U", "program": "dft", "energy_above_hull_meV_per_atom": 39, "magnetic_order": "antiferromagnetic"}, "notes_on_the_results": {"notes": ["In 10²¹ V/m², Vzz comes out as −11.3 (asymmetry 0.08) at Pd. That isn't given as a value, since it's what is left of large parts that cancel, on which our codes have disagreed.", "By Löwdin's projections, Cu's d orbitals hold 9.30 electrons, and dxy + dx²−y² − (dxz + dyz)/2 − dz² is −0.55, with z along the axis of Vzz. These counts move charge from anions to cations, so they compare only between sites with like neighbours, and to about 0.03 electron. A positive imbalance makes Vzz more positive, but uneven p orbitals, which aren't counted, often outweigh it.", "The remaining notes are on the crystal's structure and ground state.", "The electrons with a U may settle in several states, and this is the lowest that a search found in this cell."]}, "run_times": {"this_property": ["r²SCAN+U single point with electric field gradients (16 atoms, 448 k-points, spin-polarised): 23 s on 16 vCPUs (AMD EPYC).", "r²SCAN+U single point (16 atoms, 448 k-points, spin-polarised): 34 s on 16 vCPUs (AMD EPYC).", "Together these used 15 vCPU-minutes."]}}